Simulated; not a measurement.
{"formula": "BiSn4S7", "space_group": "Cm", "property": "electric field gradients and quadrupole couplings", "method": {"name": "r²SCAN+rVV10", "program": "dft", "known_error": "In our tests on 74 crystals, 83 quadrupole couplings of various elements lay typically 10% from the measured ones, and within 25% four times in five, though small ones can be far off."}, "notes": ["The gradients are for atoms at rest. Vzz is the tensor's principal value of largest size. A coupling is the size of eQVzz/h, for the isotope's tabulated quadrupole moment Q (Stone, IAEA, INDC(NDS)-0833, 2021, and for Bi arXiv:2503.19488). A site's number counts its element's sites in the structure's order. The gradients are calculated with harder PAW data than usual, which can change the gradients at elements other than Bi by about a tenth.", "Spin–orbit coupling is left out, which can move the gradients at and beside Bi and Sn. In our tests it moved some heavy elements' by next to nothing, and Bi's in Bi₂Se₃ by over half."], "caution": "Some of these results are doubtful; see the notes after them.", "structure": {"cell": {"a": 12.452, "b": 3.951, "c": 12.224, "beta": 104.41}, "sites": [["Bi", "2a", 0, 0, 0], ["Sn", "2a", 0.138, 0, 0.4342], ["Sn", "2a", 0.2448, 0, 0.8559], ["Sn", "2a", 0.4763, 0, 0.6258], ["Sn", "2a", 0.8125, 0, 0.2689], ["S", "2a", 0.1273, 0, 0.6422], ["S", "2a", 0.1587, 0, 0.2338], ["S", "2a", 0.3759, 0, 0.0598], ["S", "2a", 0.4925, 0, 0.4059], ["S", "2a", 0.6179, 0, 0.8986], ["S", "2a", 0.7837, 0, 0.4767], ["S", "2a", 0.8601, 0, 0.7974]], "relaxed_in": "r²SCAN+rVV10", "starting_structure": "a calculated one from the Alexandria database"}, "values": {"sites": {"Bi": {"Vzz_1e21_V_per_m2": -12.4, "asymmetry": 0.47, "Vzz_axis": "at 42° to its shortest bond (to S)", "isotope": "209Bi", "quadrupole_coupling_size_MHz": 127, "highest_NQR_line_MHz": 20.7}, "Sn1": {"Vzz_1e21_V_per_m2": -5.19, "asymmetry": 0.78}, "Sn2": {"Vzz_1e21_V_per_m2": 2.54, "asymmetry": 0.05}, "Sn3": {"Vzz_1e21_V_per_m2": -11.6, "asymmetry": 0.51}, "Sn4": {"Vzz_1e21_V_per_m2": -13.9, "asymmetry": 0.12}, "S1": {"Vzz_1e21_V_per_m2": 7.14, "asymmetry": 0.02, "isotope": "33S", "quadrupole_coupling_size_MHz": 12.0, "highest_NQR_line_MHz": 5.99}, "S2": {"Vzz_1e21_V_per_m2": 5.39, "asymmetry": 0.02, "isotope": "33S", "quadrupole_coupling_size_MHz": 9.05, "highest_NQR_line_MHz": 4.52}, "S3": {"Vzz_1e21_V_per_m2": 1.37, "asymmetry": 0.89, "isotope": "33S", "quadrupole_coupling_size_MHz": 2.3, "highest_NQR_line_MHz": 1.29}, "S4": {"Vzz_1e21_V_per_m2": 6.29, "asymmetry": 0.53, "isotope": "33S", "quadrupole_coupling_size_MHz": 10.6, "highest_NQR_line_MHz": 5.51}, "S5": {"Vzz_1e21_V_per_m2": -11.1, "asymmetry": 0.66, "isotope": "33S", "quadrupole_coupling_size_MHz": 18.5, "highest_NQR_line_MHz": 9.92}, "S6": {"Vzz_1e21_V_per_m2": 5.53, "asymmetry": 0.64, "isotope": "33S", "quadrupole_coupling_size_MHz": 9.27, "highest_NQR_line_MHz": 4.94}, "S7": {"Vzz_1e21_V_per_m2": -4.73, "asymmetry": 0.73, "isotope": "33S", "quadrupole_coupling_size_MHz": 7.93, "highest_NQR_line_MHz": 4.3}}}, "ground_state": {"method": "r²SCAN+rVV10", "program": "dft", "energy_above_hull_meV_per_atom": 54, "magnetic_order": "none"}, "notes_on_the_results": {"notes": ["By Löwdin's projections, Bi's p orbital along the axis of Vzz holds 0.76 electrons, and the two across it 0.72 each on average. These counts move charge from anions to cations, so they compare only between sites with like neighbours, and to about 0.03 electron. In our tests an imbalance of under 0.2 electron followed the gradient poorly.", "At Sn1, Sn2, Sn3, Sn4, S1, S2, S3, S4, S5, S6 and S7, a coarser mesh of k-points may change the gradient by up to a quarter, or by 0.04 × 10²¹ V/m² where it is small.", "Where the asymmetry is near 1, Vzz's sign and axis say little."]}, "run_times": {"this_property": ["r²SCAN+rVV10 single point with electric field gradients, 2 runs (12 atoms, 800 eV cutoff): 67 s (320 k-points) and 1.9 min (750 k-points) on 16 vCPUs (AMD EPYC).", "r²SCAN+rVV10 single point (12 atoms, 320 k-points): 36 s on 16 vCPUs (AMD EPYC).", "Together these used 58 vCPU-minutes."]}}